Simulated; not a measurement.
{"series": "the passivants of one O vacancy (at O266, a vacancy of O) in a stack of monoclinic HfO₂(001) on amorphous SiO₂, by the passivant", "what_changes": "the passivant", "about": "These values are gathered from the members' own records, and the series may have further members that aren't given here. A pair of members is compared in the methods that have both. The methods disagree on it if two put it in opposite orders, each by more than any stated margin, and it's otherwise too close to tell if one is within that margin. Signs are counted likewise. A percentage is null where the mean size is within the margin. Agreement between methods doesn't show that they're right.", "quantities": [{"quantity": "the binding energy against the free atoms or radicals, in eV, with the Fermi level at mid-gap in monoclinic HfO₂", "methods_and_checks": ["Plane-wave PAW DFT, with waves that fade out about a cutoff of 510 eV and end at 561, the one k-point (¼, ¼, ¼) and 0.01 eV of Gaussian smearing. The meta-GGA r²SCAN and the screened hybrid HSE06 each relaxed all the atoms, at a fixed lattice. The learned potential PET-MAD proposed the forms. Each defect is in its lowest held charge, and a group such as OH is whole unless a note says otherwise. A layer's band edges are calculated apart, in the same functional on a k-mesh, and lined up by the potential at its inner atoms. They are the bulk material's, and lack a thin layer's confinement, though a monolayer's are those of the lone sheet. A crystal's have r²SCAN's shift from spin–orbit coupling, which nothing else has, and a glass's lie in the tails of its bands. Against 10 measured activation energies of H₂'s reaction with dangling bonds and of the H's loss, with zero-point terms, HSE06 was 0.35 eV off on average (16% of their size). That missed our marks, but beat predicting no change between like cases. The others' mean misses were: HISS 0.36 eV (17%), r²SCAN 0.39 eV (18%). At the Si and Ge of a channel, its barriers counted from H₂ in the gas were on average 0.33 eV too low (21%), and its energies to free an H atom 0.48 eV too high (18%). Some of the measured barriers count from H₂ dissolved in the oxide, which could move that first error by 0.1 eV (6%) either way. Those are all in Si, SiGe, SiC or SiO₂, and no other material's, passivant's or step's energy was checked. r²SCAN's anharmonic X–H stretches were on average 2.6% from 12 measured ones, some of them on free surfaces. That failed our check, as it did no better between like cases than predicting no change. Against 10 measured levels of dangling bonds at Si and SiC under SiO₂, HSE06 was 0.58 eV off on average (28% of the gap). That failed our check, as it did no better between like cases than predicting no change. On Si its +1/0 levels were on average 0.31 eV too low (28%), and its 0/−1 levels 0.13 eV too high (12%). On SiC those of a C adatom over a second-layer C, which may not be the measured centre, were 2.01 eV too high (62%). Against 46 measured levels of main-group defects in bulk crystals, placed in the middle of such stacks' channels, HSE06 gave a value for 43, and was 0.13 eV off on average (7% of the gap). That missed our marks, but beat predicting no change between like cases. Against 24 measured levels of transition metals placed likewise, HSE06 was 0.18 eV off on average (13% of the gap). That passed our check. Against 9 measured levels in insulators, which are less surely assigned, HSE06 gave a value for 7, and was 0.54 eV off on average (8% of the insulator's calculated gap), mostly too low. That missed our marks, but beat predicting no change between like cases. Against 36 measured valence offsets at insulators, HSE06 was 0.73 eV off on average (36% of their size), mostly too low. That missed our marks, but beat predicting no change between like cases. HSE06's isotropic hyperfine couplings were a median of 22% from 9 measured ones. That missed our marks, but beat predicting no change between like cases. For monoclinic HfO₂(001) on amorphous SiO₂, the HSE06 barrier for holes from monoclinic HfO₂ into amorphous SiO₂, as a mean over its interfaces, is 0.44 eV (43%) under the median of 2 laboratories' measurements."], "members": [{"member": "2 F", "note": "At mid-gap HSE06 has the charge +2 when bare, and 0 with the passivant. Bare: In charge −1 the atoms ended in different forms in HSE06 and r²SCAN, so part of their difference is one of structure. With the passivant: In HSE06's charge +2 the stack's own anions have bonded to each other (O124–O255), which takes two holes. A level that makes such a bond may be the stack's own, and the search reaches it beside only some defects.", "HSE06": 8.32, "HISS": 8.2, "r²SCAN": 9.42}, {"member": "F", "note": "At mid-gap HSE06 has the charge +2 when bare, and +1 with the passivant. Bare: In charge −1 the atoms ended in different forms in HSE06 and r²SCAN, so part of their difference is one of structure. With the passivant: In HSE06 these atoms have left their sites in the clean stack, by up to 2.5 Å: in charge −1, F268 and Si166. The energies and levels of such a charge include that rearrangement.", "HSE06": 4.67, "HISS": 4.62, "r²SCAN": 5.18}, {"member": "H", "note": "At mid-gap HSE06 has the charge +2 when bare, and +3 with the passivant. In HSE06's charge +3 the passivant has left the vacancy's neighbours, and bonds only to O133. That charge's energies and levels are those of the open vacancy with the passivant beside it. In HSE06's charge +2 the passivant has left the vacancy's neighbours, and bonds only to O265. That charge's energies and levels are those of the open vacancy with the passivant beside it. Bare: In charge −1 the atoms ended in different forms in HSE06 and r²SCAN, so part of their difference is one of structure. With the passivant: In r²SCAN charge +3 lies 0.21 eV lower, by its relaxation alone, once the defect has moved to a site nearby, which isn't counted here. With the passivant: In HSE06 these atoms have left their sites in the clean stack, by up to 1.7 Å: in charge +3, Si171. The energies and levels of such a charge include that rearrangement. With the passivant: In HSE06's charge +3 the stack has rebonded well beyond the defect, and an atom over 5 Å away has moved by over 1 Å. Its energy and levels include that rearrangement. With the passivant: In HSE06's charge −1 the defect's rebonding has left Si157 short of a bond, about 4 Å away and 1.5 Å into the amorphous SiO₂ from interface 1, monoclinic HfO₂(001) under amorphous SiO₂. A carrier on such an atom counts as staying at the defect, but the place given and the model of the images don't follow it there. ", "r²SCAN": 1.95}, {"member": "N", "note": "At mid-gap HSE06 has the charge +2 when bare, and −1 with the passivant. In HSE06's charge +5 the passivant has left the vacancy's neighbours, and bonds only to O138 and O255. That charge's energies and levels are those of the open vacancy with the passivant beside it. In HSE06's charge +1 the passivated vacancy has moved or spread, by the test that the bare one has. Such a charge's energies and levels include that rearrangement. Bare: In charge −1 the atoms ended in different forms in HSE06 and r²SCAN, so part of their difference is one of structure. With the passivant: In HSE06 these atoms have left their sites in the clean stack, by up to 2.5 Å: in charge +4, +3 and +2, N268; in charge +1, N268 and O255. The energies and levels of such a charge include that rearrangement. ", "HSE06": 2.68, "HISS": 2.22, "r²SCAN": 3.57}]}, {"quantity": "the energy that passivation takes up, in eV, with atoms exchanged with their elements and the Fermi level at mid-gap in monoclinic HfO₂", "methods_and_checks": ["Plane-wave PAW DFT, with waves that fade out about a cutoff of 510 eV and end at 561, the one k-point (¼, ¼, ¼) and 0.01 eV of Gaussian smearing. The meta-GGA r²SCAN and the screened hybrid HSE06 each relaxed all the atoms, at a fixed lattice. The learned potential PET-MAD proposed the forms. Each defect is in its lowest held charge, and a group such as OH is whole unless a note says otherwise. A layer's band edges are calculated apart, in the same functional on a k-mesh, and lined up by the potential at its inner atoms. They are the bulk material's, and lack a thin layer's confinement, though a monolayer's are those of the lone sheet. A crystal's have r²SCAN's shift from spin–orbit coupling, which nothing else has, and a glass's lie in the tails of its bands. Against 10 measured activation energies of H₂'s reaction with dangling bonds and of the H's loss, with zero-point terms, HSE06 was 0.35 eV off on average (16% of their size). That missed our marks, but beat predicting no change between like cases. The others' mean misses were: HISS 0.36 eV (17%), r²SCAN 0.39 eV (18%). At the Si and Ge of a channel, its barriers counted from H₂ in the gas were on average 0.33 eV too low (21%), and its energies to free an H atom 0.48 eV too high (18%). Some of the measured barriers count from H₂ dissolved in the oxide, which could move that first error by 0.1 eV (6%) either way. Those are all in Si, SiGe, SiC or SiO₂, and no other material's, passivant's or step's energy was checked. r²SCAN's anharmonic X–H stretches were on average 2.6% from 12 measured ones, some of them on free surfaces. That failed our check, as it did no better between like cases than predicting no change. Against 10 measured levels of dangling bonds at Si and SiC under SiO₂, HSE06 was 0.58 eV off on average (28% of the gap). That failed our check, as it did no better between like cases than predicting no change. On Si its +1/0 levels were on average 0.31 eV too low (28%), and its 0/−1 levels 0.13 eV too high (12%). On SiC those of a C adatom over a second-layer C, which may not be the measured centre, were 2.01 eV too high (62%). Against 46 measured levels of main-group defects in bulk crystals, placed in the middle of such stacks' channels, HSE06 gave a value for 43, and was 0.13 eV off on average (7% of the gap). That missed our marks, but beat predicting no change between like cases. Against 24 measured levels of transition metals placed likewise, HSE06 was 0.18 eV off on average (13% of the gap). That passed our check. Against 9 measured levels in insulators, which are less surely assigned, HSE06 gave a value for 7, and was 0.54 eV off on average (8% of the insulator's calculated gap), mostly too low. That missed our marks, but beat predicting no change between like cases. Against 36 measured valence offsets at insulators, HSE06 was 0.73 eV off on average (36% of their size), mostly too low. That missed our marks, but beat predicting no change between like cases. HSE06's isotropic hyperfine couplings were a median of 22% from 9 measured ones. That missed our marks, but beat predicting no change between like cases. For monoclinic HfO₂(001) on amorphous SiO₂, the HSE06 barrier for holes from monoclinic HfO₂ into amorphous SiO₂, as a mean over its interfaces, is 0.44 eV (43%) under the median of 2 laboratories' measurements."], "members": [{"member": "2 F", "note": "At mid-gap HSE06 has the charge +2 when bare, and 0 with the passivant. Bare: In charge −1 the atoms ended in different forms in HSE06 and r²SCAN, so part of their difference is one of structure. With the passivant: In HSE06's charge +2 the stack's own anions have bonded to each other (O124–O255), which takes two holes. A level that makes such a bond may be the stack's own, and the search reaches it beside only some defects.", "HSE06": -6.76, "HISS": -6.91, "r²SCAN": -7.71}, {"member": "2 H", "note": "At mid-gap HSE06 has the charge +2 when bare, and +2 with the passivant. In HSE06's charge +4 the passivant has left the vacancy's neighbours, and bonds only to O133 and O145. That charge's energies and levels are those of the open vacancy with the passivant beside it. In HSE06's charge +3 the passivant has left the vacancy's neighbours, and bonds only to O133 and O145. That charge's energies and levels are those of the open vacancy with the passivant beside it. In HSE06's charge +2 the added atoms are a molecule, H₂, with no bond to the stack. So they don't passivate it, and their binding energy is that molecule's own bond, less the cost of its place there. In HSE06's charge +1 the added atoms are a molecule, H₂, with no bond to the stack. So they don't passivate it, and their binding energy is that molecule's own bond, less the cost of its place there. Bare: In charge −1 the atoms ended in different forms in HSE06 and r²SCAN, so part of their difference is one of structure.", "HSE06": 0.0, "HISS": -0.04, "r²SCAN": -0.06}, {"member": "F", "note": "At mid-gap HSE06 has the charge +2 when bare, and +1 with the passivant. Bare: In charge −1 the atoms ended in different forms in HSE06 and r²SCAN, so part of their difference is one of structure. With the passivant: In HSE06 these atoms have left their sites in the clean stack, by up to 2.5 Å: in charge −1, F268 and Si166. The energies and levels of such a charge include that rearrangement.", "HSE06": -3.9, "HISS": -3.97, "r²SCAN": -4.33}, {"member": "H", "note": "At mid-gap HSE06 has the charge +2 when bare, and +3 with the passivant. In HSE06's charge +3 the passivant has left the vacancy's neighbours, and bonds only to O133. That charge's energies and levels are those of the open vacancy with the passivant beside it. In HSE06's charge +2 the passivant has left the vacancy's neighbours, and bonds only to O265. That charge's energies and levels are those of the open vacancy with the passivant beside it. Bare: In charge −1 the atoms ended in different forms in HSE06 and r²SCAN, so part of their difference is one of structure. With the passivant: In r²SCAN charge +3 lies 0.21 eV lower, by its relaxation alone, once the defect has moved to a site nearby, which isn't counted here. With the passivant: In HSE06 these atoms have left their sites in the clean stack, by up to 1.7 Å: in charge +3, Si171. The energies and levels of such a charge include that rearrangement. With the passivant: In HSE06's charge +3 the stack has rebonded well beyond the defect, and an atom over 5 Å away has moved by over 1 Å. Its energy and levels include that rearrangement. With the passivant: In HSE06's charge −1 the defect's rebonding has left Si157 short of a bond, about 4 Å away and 1.5 Å into the amorphous SiO₂ from interface 1, monoclinic HfO₂(001) under amorphous SiO₂. A carrier on such an atom counts as staying at the defect, but the place given and the model of the images don't follow it there. ", "r²SCAN": 0.38}, {"member": "N", "note": "At mid-gap HSE06 has the charge +2 when bare, and −1 with the passivant. In HSE06's charge +5 the passivant has left the vacancy's neighbours, and bonds only to O138 and O255. That charge's energies and levels are those of the open vacancy with the passivant beside it. In HSE06's charge +1 the passivated vacancy has moved or spread, by the test that the bare one has. Such a charge's energies and levels include that rearrangement. Bare: In charge −1 the atoms ended in different forms in HSE06 and r²SCAN, so part of their difference is one of structure. With the passivant: In HSE06 these atoms have left their sites in the clean stack, by up to 2.5 Å: in charge +4, +3 and +2, N268; in charge +1, N268 and O255. The energies and levels of such a charge include that rearrangement. ", "HSE06": 2.22, "HISS": 2.47, "r²SCAN": 1.22}]}, {"quantity": "the level +2/+1 with the passivant, in eV over the valence edge of monoclinic HfO₂", "methods_and_checks": ["Plane-wave PAW DFT, with waves that fade out about a cutoff of 510 eV and end at 561, the one k-point (¼, ¼, ¼) and 0.01 eV of Gaussian smearing. The meta-GGA r²SCAN and the screened hybrid HSE06 each relaxed all the atoms, at a fixed lattice. The learned potential PET-MAD proposed the forms. Each defect is in its lowest held charge, and a group such as OH is whole unless a note says otherwise. A layer's band edges are calculated apart, in the same functional on a k-mesh, and lined up by the potential at its inner atoms. They are the bulk material's, and lack a thin layer's confinement, though a monolayer's are those of the lone sheet. A crystal's have r²SCAN's shift from spin–orbit coupling, which nothing else has, and a glass's lie in the tails of its bands. Against 10 measured activation energies of H₂'s reaction with dangling bonds and of the H's loss, with zero-point terms, HSE06 was 0.35 eV off on average (16% of their size). That missed our marks, but beat predicting no change between like cases. The others' mean misses were: HISS 0.36 eV (17%), r²SCAN 0.39 eV (18%). At the Si and Ge of a channel, its barriers counted from H₂ in the gas were on average 0.33 eV too low (21%), and its energies to free an H atom 0.48 eV too high (18%). Some of the measured barriers count from H₂ dissolved in the oxide, which could move that first error by 0.1 eV (6%) either way. Those are all in Si, SiGe, SiC or SiO₂, and no other material's, passivant's or step's energy was checked. r²SCAN's anharmonic X–H stretches were on average 2.6% from 12 measured ones, some of them on free surfaces. That failed our check, as it did no better between like cases than predicting no change. Against 10 measured levels of dangling bonds at Si and SiC under SiO₂, HSE06 was 0.58 eV off on average (28% of the gap). That failed our check, as it did no better between like cases than predicting no change. On Si its +1/0 levels were on average 0.31 eV too low (28%), and its 0/−1 levels 0.13 eV too high (12%). On SiC those of a C adatom over a second-layer C, which may not be the measured centre, were 2.01 eV too high (62%). Against 46 measured levels of main-group defects in bulk crystals, placed in the middle of such stacks' channels, HSE06 gave a value for 43, and was 0.13 eV off on average (7% of the gap). That missed our marks, but beat predicting no change between like cases. Against 24 measured levels of transition metals placed likewise, HSE06 was 0.18 eV off on average (13% of the gap). That passed our check. Against 9 measured levels in insulators, which are less surely assigned, HSE06 gave a value for 7, and was 0.54 eV off on average (8% of the insulator's calculated gap), mostly too low. That missed our marks, but beat predicting no change between like cases. Against 36 measured valence offsets at insulators, HSE06 was 0.73 eV off on average (36% of their size), mostly too low. That missed our marks, but beat predicting no change between like cases. HSE06's isotropic hyperfine couplings were a median of 22% from 9 measured ones. That missed our marks, but beat predicting no change between like cases. For monoclinic HfO₂(001) on amorphous SiO₂, the HSE06 barrier for holes from monoclinic HfO₂ into amorphous SiO₂, as a mean over its interfaces, is 0.44 eV (43%) under the median of 2 laboratories' measurements."], "members": [{"member": "2 F", "note": "In HSE06 these two charges are never the lowest together. Bare: In charge −1 the atoms ended in different forms in HSE06 and r²SCAN, so part of their difference is one of structure. With the passivant: In HSE06's charge +2 the stack's own anions have bonded to each other (O124–O255), which takes two holes. A level that makes such a bond may be the stack's own, and the search reaches it beside only some defects.", "HSE06": 1.2, "HISS": 1.76, "TASK": 0.36, "r²SCAN": 0.2}, {"member": "2 H", "note": "In HSE06 these two charges are never the lowest together. In HSE06's charge +4 the passivant has left the vacancy's neighbours, and bonds only to O133 and O145. That charge's energies and levels are those of the open vacancy with the passivant beside it. In HSE06's charge +3 the passivant has left the vacancy's neighbours, and bonds only to O133 and O145. That charge's energies and levels are those of the open vacancy with the passivant beside it. In HSE06's charge +2 the added atoms are a molecule, H₂, with no bond to the stack. So they don't passivate it, and their binding energy is that molecule's own bond, less the cost of its place there. In HSE06's charge +1 the added atoms are a molecule, H₂, with no bond to the stack. So they don't passivate it, and their binding energy is that molecule's own bond, less the cost of its place there. Bare: In charge −1 the atoms ended in different forms in HSE06 and r²SCAN, so part of their difference is one of structure.", "HSE06": 4.88, "HISS": 5.58, "TASK": 4.57, "r²SCAN": 4.07}, {"member": "H", "note": "In HSE06 these two charges are never the lowest together. In HSE06's charge +3 the passivant has left the vacancy's neighbours, and bonds only to O133. That charge's energies and levels are those of the open vacancy with the passivant beside it. In HSE06's charge +2 the passivant has left the vacancy's neighbours, and bonds only to O265. That charge's energies and levels are those of the open vacancy with the passivant beside it. Bare: In charge −1 the atoms ended in different forms in HSE06 and r²SCAN, so part of their difference is one of structure. With the passivant: In r²SCAN charge +3 lies 0.21 eV lower, by its relaxation alone, once the defect has moved to a site nearby, which isn't counted here. With the passivant: In HSE06 these atoms have left their sites in the clean stack, by up to 1.7 Å: in charge +3, Si171. The energies and levels of such a charge include that rearrangement. With the passivant: In HSE06's charge +3 the stack has rebonded well beyond the defect, and an atom over 5 Å away has moved by over 1 Å. Its energy and levels include that rearrangement. With the passivant: In HSE06's charge −1 the defect's rebonding has left Si157 short of a bond, about 4 Å away and 1.5 Å into the amorphous SiO₂ from interface 1, monoclinic HfO₂(001) under amorphous SiO₂. A carrier on such an atom counts as staying at the defect, but the place given and the model of the images don't follow it there. ", "HSE06": 1.76, "HISS": 2.23, "TASK": 1.2, "r²SCAN": 0.87}, {"member": "N", "note": "In HSE06's charge +5 the passivant has left the vacancy's neighbours, and bonds only to O138 and O255. That charge's energies and levels are those of the open vacancy with the passivant beside it. In HSE06's charge +1 the passivated vacancy has moved or spread, by the test that the bare one has. Such a charge's energies and levels include that rearrangement. Bare: In charge −1 the atoms ended in different forms in HSE06 and r²SCAN, so part of their difference is one of structure. With the passivant: In HSE06 these atoms have left their sites in the clean stack, by up to 2.5 Å: in charge +4, +3 and +2, N268; in charge +1, N268 and O255. The energies and levels of such a charge include that rearrangement. ", "HSE06": 1.75, "HISS": 2.34, "TASK": 1.43, "r²SCAN": 0.87}], "agreement": {"margin": 0.05, "HISS against HSE06": {"on_each_member's_sign": {"agree": 4, "disagree": 0}, "on_each_pair's_order": {"agree": 5, "disagree": 0, "too_close_to_tell": 1}, "mean_difference": 0.58, "mean_absolute_difference_as_percent_of_the_mean_size": 24.2, "mean_absolute_difference_in_changes_between_members_as_percent_of_their_mean_size": 6.5}, "TASK against HSE06": {"on_each_member's_sign": {"agree": 4, "disagree": 0}, "on_each_pair's_order": {"agree": 5, "disagree": 0, "too_close_to_tell": 1}, "mean_difference": -0.507, "mean_absolute_difference_as_percent_of_the_mean_size": 21.2, "mean_absolute_difference_in_changes_between_members_as_percent_of_their_mean_size": 16.6}, "r²SCAN against HSE06": {"on_each_member's_sign": {"agree": 4, "disagree": 0}, "on_each_pair's_order": {"agree": 5, "disagree": 0, "too_close_to_tell": 1}, "mean_difference": -0.895, "mean_absolute_difference_as_percent_of_the_mean_size": 37.3, "mean_absolute_difference_in_changes_between_members_as_percent_of_their_mean_size": 5.2}}}, {"quantity": "the level +2/0 with the passivant, in eV over the valence edge of monoclinic HfO₂", "methods_and_checks": ["Plane-wave PAW DFT, with waves that fade out about a cutoff of 510 eV and end at 561, the one k-point (¼, ¼, ¼) and 0.01 eV of Gaussian smearing. The meta-GGA r²SCAN and the screened hybrid HSE06 each relaxed all the atoms, at a fixed lattice. The learned potential PET-MAD proposed the forms. Each defect is in its lowest held charge, and a group such as OH is whole unless a note says otherwise. A layer's band edges are calculated apart, in the same functional on a k-mesh, and lined up by the potential at its inner atoms. They are the bulk material's, and lack a thin layer's confinement, though a monolayer's are those of the lone sheet. A crystal's have r²SCAN's shift from spin–orbit coupling, which nothing else has, and a glass's lie in the tails of its bands. Against 10 measured activation energies of H₂'s reaction with dangling bonds and of the H's loss, with zero-point terms, HSE06 was 0.35 eV off on average (16% of their size). That missed our marks, but beat predicting no change between like cases. The others' mean misses were: HISS 0.36 eV (17%), r²SCAN 0.39 eV (18%). At the Si and Ge of a channel, its barriers counted from H₂ in the gas were on average 0.33 eV too low (21%), and its energies to free an H atom 0.48 eV too high (18%). Some of the measured barriers count from H₂ dissolved in the oxide, which could move that first error by 0.1 eV (6%) either way. Those are all in Si, SiGe, SiC or SiO₂, and no other material's, passivant's or step's energy was checked. r²SCAN's anharmonic X–H stretches were on average 2.6% from 12 measured ones, some of them on free surfaces. That failed our check, as it did no better between like cases than predicting no change. Against 10 measured levels of dangling bonds at Si and SiC under SiO₂, HSE06 was 0.58 eV off on average (28% of the gap). That failed our check, as it did no better between like cases than predicting no change. On Si its +1/0 levels were on average 0.31 eV too low (28%), and its 0/−1 levels 0.13 eV too high (12%). On SiC those of a C adatom over a second-layer C, which may not be the measured centre, were 2.01 eV too high (62%). Against 46 measured levels of main-group defects in bulk crystals, placed in the middle of such stacks' channels, HSE06 gave a value for 43, and was 0.13 eV off on average (7% of the gap). That missed our marks, but beat predicting no change between like cases. Against 24 measured levels of transition metals placed likewise, HSE06 was 0.18 eV off on average (13% of the gap). That passed our check. Against 9 measured levels in insulators, which are less surely assigned, HSE06 gave a value for 7, and was 0.54 eV off on average (8% of the insulator's calculated gap), mostly too low. That missed our marks, but beat predicting no change between like cases. Against 36 measured valence offsets at insulators, HSE06 was 0.73 eV off on average (36% of their size), mostly too low. That missed our marks, but beat predicting no change between like cases. HSE06's isotropic hyperfine couplings were a median of 22% from 9 measured ones. That missed our marks, but beat predicting no change between like cases. For monoclinic HfO₂(001) on amorphous SiO₂, the HSE06 barrier for holes from monoclinic HfO₂ into amorphous SiO₂, as a mean over its interfaces, is 0.44 eV (43%) under the median of 2 laboratories' measurements."], "members": [{"member": "2 F", "note": "Bare: In charge −1 the atoms ended in different forms in HSE06 and r²SCAN, so part of their difference is one of structure. With the passivant: In HSE06's charge +2 the stack's own anions have bonded to each other (O124–O255), which takes two holes. A level that makes such a bond may be the stack's own, and the search reaches it beside only some defects.", "HSE06": 1.02, "HISS": 1.51, "TASK": 0.34, "r²SCAN": 0.22}, {"member": "2 H", "note": "In HSE06's charge +4 the passivant has left the vacancy's neighbours, and bonds only to O133 and O145. That charge's energies and levels are those of the open vacancy with the passivant beside it. In HSE06's charge +3 the passivant has left the vacancy's neighbours, and bonds only to O133 and O145. That charge's energies and levels are those of the open vacancy with the passivant beside it. In HSE06's charge +2 the added atoms are a molecule, H₂, with no bond to the stack. So they don't passivate it, and their binding energy is that molecule's own bond, less the cost of its place there. In HSE06's charge +1 the added atoms are a molecule, H₂, with no bond to the stack. So they don't passivate it, and their binding energy is that molecule's own bond, less the cost of its place there. Bare: In charge −1 the atoms ended in different forms in HSE06 and r²SCAN, so part of their difference is one of structure.", "HSE06": 3.82, "HISS": 4.46, "TASK": 3.39, "r²SCAN": 3.11}], "agreement": {"margin": 0.05, "HISS against HSE06": {"on_each_member's_sign": {"agree": 2, "disagree": 0}, "on_each_pair's_order": {"agree": 1, "disagree": 0}, "mean_difference": 0.565, "mean_absolute_difference_as_percent_of_the_mean_size": 23.3, "mean_absolute_difference_in_changes_between_members_as_percent_of_their_mean_size": 5.4}, "TASK against HSE06": {"on_each_member's_sign": {"agree": 2, "disagree": 0}, "on_each_pair's_order": {"agree": 1, "disagree": 0}, "mean_difference": -0.555, "mean_absolute_difference_as_percent_of_the_mean_size": 22.9, "mean_absolute_difference_in_changes_between_members_as_percent_of_their_mean_size": 8.9}, "r²SCAN against HSE06": {"on_each_member's_sign": {"agree": 2, "disagree": 0}, "on_each_pair's_order": {"agree": 1, "disagree": 0}, "mean_difference": -0.755, "mean_absolute_difference_as_percent_of_the_mean_size": 31.2, "mean_absolute_difference_in_changes_between_members_as_percent_of_their_mean_size": 3.2}}}, {"quantity": "the level +1/0 with the passivant, in eV over the valence edge of monoclinic HfO₂", "methods_and_checks": ["Plane-wave PAW DFT, with waves that fade out about a cutoff of 510 eV and end at 561, the one k-point (¼, ¼, ¼) and 0.01 eV of Gaussian smearing. The meta-GGA r²SCAN and the screened hybrid HSE06 each relaxed all the atoms, at a fixed lattice. The learned potential PET-MAD proposed the forms. Each defect is in its lowest held charge, and a group such as OH is whole unless a note says otherwise. A layer's band edges are calculated apart, in the same functional on a k-mesh, and lined up by the potential at its inner atoms. They are the bulk material's, and lack a thin layer's confinement, though a monolayer's are those of the lone sheet. A crystal's have r²SCAN's shift from spin–orbit coupling, which nothing else has, and a glass's lie in the tails of its bands. Against 10 measured activation energies of H₂'s reaction with dangling bonds and of the H's loss, with zero-point terms, HSE06 was 0.35 eV off on average (16% of their size). That missed our marks, but beat predicting no change between like cases. The others' mean misses were: HISS 0.36 eV (17%), r²SCAN 0.39 eV (18%). At the Si and Ge of a channel, its barriers counted from H₂ in the gas were on average 0.33 eV too low (21%), and its energies to free an H atom 0.48 eV too high (18%). Some of the measured barriers count from H₂ dissolved in the oxide, which could move that first error by 0.1 eV (6%) either way. Those are all in Si, SiGe, SiC or SiO₂, and no other material's, passivant's or step's energy was checked. r²SCAN's anharmonic X–H stretches were on average 2.6% from 12 measured ones, some of them on free surfaces. That failed our check, as it did no better between like cases than predicting no change. Against 10 measured levels of dangling bonds at Si and SiC under SiO₂, HSE06 was 0.58 eV off on average (28% of the gap). That failed our check, as it did no better between like cases than predicting no change. On Si its +1/0 levels were on average 0.31 eV too low (28%), and its 0/−1 levels 0.13 eV too high (12%). On SiC those of a C adatom over a second-layer C, which may not be the measured centre, were 2.01 eV too high (62%). Against 46 measured levels of main-group defects in bulk crystals, placed in the middle of such stacks' channels, HSE06 gave a value for 43, and was 0.13 eV off on average (7% of the gap). That missed our marks, but beat predicting no change between like cases. Against 24 measured levels of transition metals placed likewise, HSE06 was 0.18 eV off on average (13% of the gap). That passed our check. Against 9 measured levels in insulators, which are less surely assigned, HSE06 gave a value for 7, and was 0.54 eV off on average (8% of the insulator's calculated gap), mostly too low. That missed our marks, but beat predicting no change between like cases. Against 36 measured valence offsets at insulators, HSE06 was 0.73 eV off on average (36% of their size), mostly too low. That missed our marks, but beat predicting no change between like cases. HSE06's isotropic hyperfine couplings were a median of 22% from 9 measured ones. That missed our marks, but beat predicting no change between like cases. For monoclinic HfO₂(001) on amorphous SiO₂, the HSE06 barrier for holes from monoclinic HfO₂ into amorphous SiO₂, as a mean over its interfaces, is 0.44 eV (43%) under the median of 2 laboratories' measurements."], "members": [{"member": "2 F", "note": "In HSE06 these two charges are never the lowest together. Bare: In charge −1 the atoms ended in different forms in HSE06 and r²SCAN, so part of their difference is one of structure. With the passivant: In HSE06's charge +2 the stack's own anions have bonded to each other (O124–O255), which takes two holes. A level that makes such a bond may be the stack's own, and the search reaches it beside only some defects.", "HSE06": 0.85, "HISS": 1.26, "r²SCAN": 0.25}, {"member": "2 H", "note": "In HSE06 these two charges are never the lowest together. In HSE06's charge +4 the passivant has left the vacancy's neighbours, and bonds only to O133 and O145. That charge's energies and levels are those of the open vacancy with the passivant beside it. In HSE06's charge +3 the passivant has left the vacancy's neighbours, and bonds only to O133 and O145. That charge's energies and levels are those of the open vacancy with the passivant beside it. In HSE06's charge +2 the added atoms are a molecule, H₂, with no bond to the stack. So they don't passivate it, and their binding energy is that molecule's own bond, less the cost of its place there. In HSE06's charge +1 the added atoms are a molecule, H₂, with no bond to the stack. So they don't passivate it, and their binding energy is that molecule's own bond, less the cost of its place there. Bare: In charge −1 the atoms ended in different forms in HSE06 and r²SCAN, so part of their difference is one of structure.", "HSE06": 2.77, "HISS": 3.34, "TASK": 2.21, "r²SCAN": 2.15}, {"member": "F", "note": "In HSE06 these two charges are never the lowest together. Bare: In charge −1 the atoms ended in different forms in HSE06 and r²SCAN, so part of their difference is one of structure. With the passivant: In HSE06 these atoms have left their sites in the clean stack, by up to 2.5 Å: in charge −1, F268 and Si166. The energies and levels of such a charge include that rearrangement.", "HSE06": 5.38, "HISS": 6.07, "TASK": 5.03, "r²SCAN": 4.51}, {"member": "H", "note": "In HSE06 these two charges are never the lowest together. In HSE06's charge +3 the passivant has left the vacancy's neighbours, and bonds only to O133. That charge's energies and levels are those of the open vacancy with the passivant beside it. In HSE06's charge +2 the passivant has left the vacancy's neighbours, and bonds only to O265. That charge's energies and levels are those of the open vacancy with the passivant beside it. Bare: In charge −1 the atoms ended in different forms in HSE06 and r²SCAN, so part of their difference is one of structure. With the passivant: In r²SCAN charge +3 lies 0.21 eV lower, by its relaxation alone, once the defect has moved to a site nearby, which isn't counted here. With the passivant: In HSE06 these atoms have left their sites in the clean stack, by up to 1.7 Å: in charge +3, Si171. The energies and levels of such a charge include that rearrangement. With the passivant: In HSE06's charge +3 the stack has rebonded well beyond the defect, and an atom over 5 Å away has moved by over 1 Å. Its energy and levels include that rearrangement. With the passivant: In HSE06's charge −1 the defect's rebonding has left Si157 short of a bond, about 4 Å away and 1.5 Å into the amorphous SiO₂ from interface 1, monoclinic HfO₂(001) under amorphous SiO₂. A carrier on such an atom counts as staying at the defect, but the place given and the model of the images don't follow it there. ", "HSE06": 5.12, "HISS": 5.84, "TASK": 4.78, "r²SCAN": 4.3}, {"member": "N", "note": "In HSE06 these two charges are never the lowest together. In HSE06's charge +5 the passivant has left the vacancy's neighbours, and bonds only to O138 and O255. That charge's energies and levels are those of the open vacancy with the passivant beside it. In HSE06's charge +1 the passivated vacancy has moved or spread, by the test that the bare one has. Such a charge's energies and levels include that rearrangement. Bare: In charge −1 the atoms ended in different forms in HSE06 and r²SCAN, so part of their difference is one of structure. With the passivant: In HSE06 these atoms have left their sites in the clean stack, by up to 2.5 Å: in charge +4, +3 and +2, N268; in charge +1, N268 and O255. The energies and levels of such a charge include that rearrangement. ", "HSE06": 3.3, "HISS": 3.77, "TASK": 2.36, "r²SCAN": 2.34}]}, {"quantity": "the level 0/−1 with the passivant, in eV over the valence edge of monoclinic HfO₂", "methods_and_checks": ["Plane-wave PAW DFT, with waves that fade out about a cutoff of 510 eV and end at 561, the one k-point (¼, ¼, ¼) and 0.01 eV of Gaussian smearing. The meta-GGA r²SCAN and the screened hybrid HSE06 each relaxed all the atoms, at a fixed lattice. The learned potential PET-MAD proposed the forms. Each defect is in its lowest held charge, and a group such as OH is whole unless a note says otherwise. A layer's band edges are calculated apart, in the same functional on a k-mesh, and lined up by the potential at its inner atoms. They are the bulk material's, and lack a thin layer's confinement, though a monolayer's are those of the lone sheet. A crystal's have r²SCAN's shift from spin–orbit coupling, which nothing else has, and a glass's lie in the tails of its bands. Against 10 measured activation energies of H₂'s reaction with dangling bonds and of the H's loss, with zero-point terms, HSE06 was 0.35 eV off on average (16% of their size). That missed our marks, but beat predicting no change between like cases. The others' mean misses were: HISS 0.36 eV (17%), r²SCAN 0.39 eV (18%). At the Si and Ge of a channel, its barriers counted from H₂ in the gas were on average 0.33 eV too low (21%), and its energies to free an H atom 0.48 eV too high (18%). Some of the measured barriers count from H₂ dissolved in the oxide, which could move that first error by 0.1 eV (6%) either way. Those are all in Si, SiGe, SiC or SiO₂, and no other material's, passivant's or step's energy was checked. r²SCAN's anharmonic X–H stretches were on average 2.6% from 12 measured ones, some of them on free surfaces. That failed our check, as it did no better between like cases than predicting no change. Against 10 measured levels of dangling bonds at Si and SiC under SiO₂, HSE06 was 0.58 eV off on average (28% of the gap). That failed our check, as it did no better between like cases than predicting no change. On Si its +1/0 levels were on average 0.31 eV too low (28%), and its 0/−1 levels 0.13 eV too high (12%). On SiC those of a C adatom over a second-layer C, which may not be the measured centre, were 2.01 eV too high (62%). Against 46 measured levels of main-group defects in bulk crystals, placed in the middle of such stacks' channels, HSE06 gave a value for 43, and was 0.13 eV off on average (7% of the gap). That missed our marks, but beat predicting no change between like cases. Against 24 measured levels of transition metals placed likewise, HSE06 was 0.18 eV off on average (13% of the gap). That passed our check. Against 9 measured levels in insulators, which are less surely assigned, HSE06 gave a value for 7, and was 0.54 eV off on average (8% of the insulator's calculated gap), mostly too low. That missed our marks, but beat predicting no change between like cases. Against 36 measured valence offsets at insulators, HSE06 was 0.73 eV off on average (36% of their size), mostly too low. That missed our marks, but beat predicting no change between like cases. HSE06's isotropic hyperfine couplings were a median of 22% from 9 measured ones. That missed our marks, but beat predicting no change between like cases. For monoclinic HfO₂(001) on amorphous SiO₂, the HSE06 barrier for holes from monoclinic HfO₂ into amorphous SiO₂, as a mean over its interfaces, is 0.44 eV (43%) under the median of 2 laboratories' measurements."], "members": [{"member": "2 F", "note": "In HSE06 these two charges are never the lowest together. Bare: In charge −1 the atoms ended in different forms in HSE06 and r²SCAN, so part of their difference is one of structure. With the passivant: In HSE06's charge +2 the stack's own anions have bonded to each other (O124–O255), which takes two holes. A level that makes such a bond may be the stack's own, and the search reaches it beside only some defects.", "HSE06": 5.65, "HISS": 6.4, "TASK": 5.33, "r²SCAN": 4.81}, {"member": "2 H", "note": "In HSE06 these two charges are never the lowest together. In HSE06's charge +4 the passivant has left the vacancy's neighbours, and bonds only to O133 and O145. That charge's energies and levels are those of the open vacancy with the passivant beside it. In HSE06's charge +3 the passivant has left the vacancy's neighbours, and bonds only to O133 and O145. That charge's energies and levels are those of the open vacancy with the passivant beside it. In HSE06's charge +2 the added atoms are a molecule, H₂, with no bond to the stack. So they don't passivate it, and their binding energy is that molecule's own bond, less the cost of its place there. In HSE06's charge +1 the added atoms are a molecule, H₂, with no bond to the stack. So they don't passivate it, and their binding energy is that molecule's own bond, less the cost of its place there. Bare: In charge −1 the atoms ended in different forms in HSE06 and r²SCAN, so part of their difference is one of structure.", "HSE06": 5.46, "HISS": 6.2, "TASK": 5.11, "r²SCAN": 4.53}, {"member": "F", "note": "In HSE06 these two charges are never the lowest together. Bare: In charge −1 the atoms ended in different forms in HSE06 and r²SCAN, so part of their difference is one of structure. With the passivant: In HSE06 these atoms have left their sites in the clean stack, by up to 2.5 Å: in charge −1, F268 and Si166. The energies and levels of such a charge include that rearrangement.", "HSE06": 4.64, "HISS": 5.41, "TASK": 3.79, "r²SCAN": 4.0}, {"member": "H", "note": "In HSE06 these two charges are never the lowest together. In HSE06's charge +3 the passivant has left the vacancy's neighbours, and bonds only to O133. That charge's energies and levels are those of the open vacancy with the passivant beside it. In HSE06's charge +2 the passivant has left the vacancy's neighbours, and bonds only to O265. That charge's energies and levels are those of the open vacancy with the passivant beside it. Bare: In charge −1 the atoms ended in different forms in HSE06 and r²SCAN, so part of their difference is one of structure. With the passivant: In r²SCAN charge +3 lies 0.21 eV lower, by its relaxation alone, once the defect has moved to a site nearby, which isn't counted here. With the passivant: In HSE06 these atoms have left their sites in the clean stack, by up to 1.7 Å: in charge +3, Si171. The energies and levels of such a charge include that rearrangement. With the passivant: In HSE06's charge +3 the stack has rebonded well beyond the defect, and an atom over 5 Å away has moved by over 1 Å. Its energy and levels include that rearrangement. With the passivant: In HSE06's charge −1 the defect's rebonding has left Si157 short of a bond, about 4 Å away and 1.5 Å into the amorphous SiO₂ from interface 1, monoclinic HfO₂(001) under amorphous SiO₂. A carrier on such an atom counts as staying at the defect, but the place given and the model of the images don't follow it there. ", "HSE06": 4.48, "HISS": 5.25, "TASK": 4.29, "r²SCAN": 3.75}, {"member": "N", "note": "In HSE06 these two charges are never the lowest together. In HSE06's charge +5 the passivant has left the vacancy's neighbours, and bonds only to O138 and O255. That charge's energies and levels are those of the open vacancy with the passivant beside it. In HSE06's charge +1 the passivated vacancy has moved or spread, by the test that the bare one has. Such a charge's energies and levels include that rearrangement. Bare: In charge −1 the atoms ended in different forms in HSE06 and r²SCAN, so part of their difference is one of structure. With the passivant: In HSE06 these atoms have left their sites in the clean stack, by up to 2.5 Å: in charge +4, +3 and +2, N268; in charge +1, N268 and O255. The energies and levels of such a charge include that rearrangement. ", "HSE06": 2.3, "HISS": 3.02, "TASK": 1.52, "r²SCAN": 1.53}], "agreement": {"margin": 0.05, "HISS against HSE06": {"on_each_member's_sign": {"agree": 5, "disagree": 0}, "on_each_pair's_order": {"agree": 10, "disagree": 0}, "mean_difference": 0.75, "mean_absolute_difference_as_percent_of_the_mean_size": 16.6, "mean_absolute_difference_in_changes_between_members_as_percent_of_their_mean_size": 1.7}, "TASK against HSE06": {"on_each_member's_sign": {"agree": 5, "disagree": 0}, "on_each_pair's_order": {"agree": 9, "disagree": 1}, "mean_difference": -0.498, "mean_absolute_difference_as_percent_of_the_mean_size": 11.1, "mean_absolute_difference_in_changes_between_members_as_percent_of_their_mean_size": 23.2}, "r²SCAN against HSE06": {"on_each_member's_sign": {"agree": 5, "disagree": 0}, "on_each_pair's_order": {"agree": 10, "disagree": 0}, "mean_difference": -0.782, "mean_absolute_difference_as_percent_of_the_mean_size": 17.4, "mean_absolute_difference_in_changes_between_members_as_percent_of_their_mean_size": 9.0}}}, {"quantity": "the level 0/−2 with the passivant, in eV over the valence edge of monoclinic HfO₂", "methods_and_checks": ["Plane-wave PAW DFT, with waves that fade out about a cutoff of 510 eV and end at 561, the one k-point (¼, ¼, ¼) and 0.01 eV of Gaussian smearing. The meta-GGA r²SCAN and the screened hybrid HSE06 each relaxed all the atoms, at a fixed lattice. The learned potential PET-MAD proposed the forms. Each defect is in its lowest held charge, and a group such as OH is whole unless a note says otherwise. A layer's band edges are calculated apart, in the same functional on a k-mesh, and lined up by the potential at its inner atoms. They are the bulk material's, and lack a thin layer's confinement, though a monolayer's are those of the lone sheet. A crystal's have r²SCAN's shift from spin–orbit coupling, which nothing else has, and a glass's lie in the tails of its bands. Against 10 measured activation energies of H₂'s reaction with dangling bonds and of the H's loss, with zero-point terms, HSE06 was 0.35 eV off on average (16% of their size). That missed our marks, but beat predicting no change between like cases. The others' mean misses were: HISS 0.36 eV (17%), r²SCAN 0.39 eV (18%). At the Si and Ge of a channel, its barriers counted from H₂ in the gas were on average 0.33 eV too low (21%), and its energies to free an H atom 0.48 eV too high (18%). Some of the measured barriers count from H₂ dissolved in the oxide, which could move that first error by 0.1 eV (6%) either way. Those are all in Si, SiGe, SiC or SiO₂, and no other material's, passivant's or step's energy was checked. r²SCAN's anharmonic X–H stretches were on average 2.6% from 12 measured ones, some of them on free surfaces. That failed our check, as it did no better between like cases than predicting no change. Against 10 measured levels of dangling bonds at Si and SiC under SiO₂, HSE06 was 0.58 eV off on average (28% of the gap). That failed our check, as it did no better between like cases than predicting no change. On Si its +1/0 levels were on average 0.31 eV too low (28%), and its 0/−1 levels 0.13 eV too high (12%). On SiC those of a C adatom over a second-layer C, which may not be the measured centre, were 2.01 eV too high (62%). Against 46 measured levels of main-group defects in bulk crystals, placed in the middle of such stacks' channels, HSE06 gave a value for 43, and was 0.13 eV off on average (7% of the gap). That missed our marks, but beat predicting no change between like cases. Against 24 measured levels of transition metals placed likewise, HSE06 was 0.18 eV off on average (13% of the gap). That passed our check. Against 9 measured levels in insulators, which are less surely assigned, HSE06 gave a value for 7, and was 0.54 eV off on average (8% of the insulator's calculated gap), mostly too low. That missed our marks, but beat predicting no change between like cases. Against 36 measured valence offsets at insulators, HSE06 was 0.73 eV off on average (36% of their size), mostly too low. That missed our marks, but beat predicting no change between like cases. HSE06's isotropic hyperfine couplings were a median of 22% from 9 measured ones. That missed our marks, but beat predicting no change between like cases. For monoclinic HfO₂(001) on amorphous SiO₂, the HSE06 barrier for holes from monoclinic HfO₂ into amorphous SiO₂, as a mean over its interfaces, is 0.44 eV (43%) under the median of 2 laboratories' measurements."], "members": [{"member": "2 F", "note": "Bare: In charge −1 the atoms ended in different forms in HSE06 and r²SCAN, so part of their difference is one of structure. With the passivant: In HSE06's charge +2 the stack's own anions have bonded to each other (O124–O255), which takes two holes. A level that makes such a bond may be the stack's own, and the search reaches it beside only some defects.", "HSE06": 5.3, "HISS": 6.05, "TASK": 4.91, "r²SCAN": 4.53}, {"member": "2 H", "note": "In HSE06's charge +4 the passivant has left the vacancy's neighbours, and bonds only to O133 and O145. That charge's energies and levels are those of the open vacancy with the passivant beside it. In HSE06's charge +3 the passivant has left the vacancy's neighbours, and bonds only to O133 and O145. That charge's energies and levels are those of the open vacancy with the passivant beside it. In HSE06's charge +2 the added atoms are a molecule, H₂, with no bond to the stack. So they don't passivate it, and their binding energy is that molecule's own bond, less the cost of its place there. In HSE06's charge +1 the added atoms are a molecule, H₂, with no bond to the stack. So they don't passivate it, and their binding energy is that molecule's own bond, less the cost of its place there. Bare: In charge −1 the atoms ended in different forms in HSE06 and r²SCAN, so part of their difference is one of structure.", "HSE06": 5.39, "HISS": 6.12, "TASK": 5.02, "r²SCAN": 4.55}], "agreement": {"margin": 0.05, "HISS against HSE06": {"on_each_member's_sign": {"agree": 2, "disagree": 0}, "on_each_pair's_order": {"agree": 1, "disagree": 0}, "mean_difference": 0.74, "mean_absolute_difference_as_percent_of_the_mean_size": 13.8, "mean_absolute_difference_in_changes_between_members_as_percent_of_their_mean_size": 22.2}, "TASK against HSE06": {"on_each_member's_sign": {"agree": 2, "disagree": 0}, "on_each_pair's_order": {"agree": 1, "disagree": 0}, "mean_difference": -0.38, "mean_absolute_difference_as_percent_of_the_mean_size": 7.1, "mean_absolute_difference_in_changes_between_members_as_percent_of_their_mean_size": 22.2}, "r²SCAN against HSE06": {"on_each_member's_sign": {"agree": 2, "disagree": 0}, "on_each_pair's_order": {"agree": 0, "disagree": 0, "too_close_to_tell": 1}, "mean_difference": -0.805, "mean_absolute_difference_as_percent_of_the_mean_size": 15.1, "mean_absolute_difference_in_changes_between_members_as_percent_of_their_mean_size": 77.8}}}, {"quantity": "the level −1/−2 with the passivant, in eV over the valence edge of monoclinic HfO₂", "methods_and_checks": ["Plane-wave PAW DFT, with waves that fade out about a cutoff of 510 eV and end at 561, the one k-point (¼, ¼, ¼) and 0.01 eV of Gaussian smearing. The meta-GGA r²SCAN and the screened hybrid HSE06 each relaxed all the atoms, at a fixed lattice. The learned potential PET-MAD proposed the forms. Each defect is in its lowest held charge, and a group such as OH is whole unless a note says otherwise. A layer's band edges are calculated apart, in the same functional on a k-mesh, and lined up by the potential at its inner atoms. They are the bulk material's, and lack a thin layer's confinement, though a monolayer's are those of the lone sheet. A crystal's have r²SCAN's shift from spin–orbit coupling, which nothing else has, and a glass's lie in the tails of its bands. Against 10 measured activation energies of H₂'s reaction with dangling bonds and of the H's loss, with zero-point terms, HSE06 was 0.35 eV off on average (16% of their size). That missed our marks, but beat predicting no change between like cases. The others' mean misses were: HISS 0.36 eV (17%), r²SCAN 0.39 eV (18%). At the Si and Ge of a channel, its barriers counted from H₂ in the gas were on average 0.33 eV too low (21%), and its energies to free an H atom 0.48 eV too high (18%). Some of the measured barriers count from H₂ dissolved in the oxide, which could move that first error by 0.1 eV (6%) either way. Those are all in Si, SiGe, SiC or SiO₂, and no other material's, passivant's or step's energy was checked. r²SCAN's anharmonic X–H stretches were on average 2.6% from 12 measured ones, some of them on free surfaces. That failed our check, as it did no better between like cases than predicting no change. Against 10 measured levels of dangling bonds at Si and SiC under SiO₂, HSE06 was 0.58 eV off on average (28% of the gap). That failed our check, as it did no better between like cases than predicting no change. On Si its +1/0 levels were on average 0.31 eV too low (28%), and its 0/−1 levels 0.13 eV too high (12%). On SiC those of a C adatom over a second-layer C, which may not be the measured centre, were 2.01 eV too high (62%). Against 46 measured levels of main-group defects in bulk crystals, placed in the middle of such stacks' channels, HSE06 gave a value for 43, and was 0.13 eV off on average (7% of the gap). That missed our marks, but beat predicting no change between like cases. Against 24 measured levels of transition metals placed likewise, HSE06 was 0.18 eV off on average (13% of the gap). That passed our check. Against 9 measured levels in insulators, which are less surely assigned, HSE06 gave a value for 7, and was 0.54 eV off on average (8% of the insulator's calculated gap), mostly too low. That missed our marks, but beat predicting no change between like cases. Against 36 measured valence offsets at insulators, HSE06 was 0.73 eV off on average (36% of their size), mostly too low. That missed our marks, but beat predicting no change between like cases. HSE06's isotropic hyperfine couplings were a median of 22% from 9 measured ones. That missed our marks, but beat predicting no change between like cases. For monoclinic HfO₂(001) on amorphous SiO₂, the HSE06 barrier for holes from monoclinic HfO₂ into amorphous SiO₂, as a mean over its interfaces, is 0.44 eV (43%) under the median of 2 laboratories' measurements."], "members": [{"member": "2 F", "note": "In HSE06 these two charges are never the lowest together. Bare: In charge −1 the atoms ended in different forms in HSE06 and r²SCAN, so part of their difference is one of structure. With the passivant: In HSE06's charge +2 the stack's own anions have bonded to each other (O124–O255), which takes two holes. A level that makes such a bond may be the stack's own, and the search reaches it beside only some defects.", "HSE06": 4.96, "HISS": 5.7, "TASK": 4.5, "r²SCAN": 4.26}, {"member": "2 H", "note": "In HSE06 these two charges are never the lowest together. In HSE06's charge +4 the passivant has left the vacancy's neighbours, and bonds only to O133 and O145. That charge's energies and levels are those of the open vacancy with the passivant beside it. In HSE06's charge +3 the passivant has left the vacancy's neighbours, and bonds only to O133 and O145. That charge's energies and levels are those of the open vacancy with the passivant beside it. In HSE06's charge +2 the added atoms are a molecule, H₂, with no bond to the stack. So they don't passivate it, and their binding energy is that molecule's own bond, less the cost of its place there. In HSE06's charge +1 the added atoms are a molecule, H₂, with no bond to the stack. So they don't passivate it, and their binding energy is that molecule's own bond, less the cost of its place there. Bare: In charge −1 the atoms ended in different forms in HSE06 and r²SCAN, so part of their difference is one of structure.", "HSE06": 5.32, "HISS": 6.04, "TASK": 4.93, "r²SCAN": 4.57}], "agreement": {"margin": 0.05, "HISS against HSE06": {"on_each_member's_sign": {"agree": 2, "disagree": 0}, "on_each_pair's_order": {"agree": 1, "disagree": 0}, "mean_difference": 0.73, "mean_absolute_difference_as_percent_of_the_mean_size": 14.2, "mean_absolute_difference_in_changes_between_members_as_percent_of_their_mean_size": 5.6}, "TASK against HSE06": {"on_each_member's_sign": {"agree": 2, "disagree": 0}, "on_each_pair's_order": {"agree": 1, "disagree": 0}, "mean_difference": -0.425, "mean_absolute_difference_as_percent_of_the_mean_size": 8.3, "mean_absolute_difference_in_changes_between_members_as_percent_of_their_mean_size": 19.4}, "r²SCAN against HSE06": {"on_each_member's_sign": {"agree": 2, "disagree": 0}, "on_each_pair's_order": {"agree": 1, "disagree": 0}, "mean_difference": -0.725, "mean_absolute_difference_as_percent_of_the_mean_size": 14.1, "mean_absolute_difference_in_changes_between_members_as_percent_of_their_mean_size": 13.9}}}, {"quantity": "the level +4/+3 with the passivant, in eV over the valence edge of monoclinic HfO₂", "methods_and_checks": ["Plane-wave PAW DFT, with waves that fade out about a cutoff of 510 eV and end at 561, the one k-point (¼, ¼, ¼) and 0.01 eV of Gaussian smearing. The meta-GGA r²SCAN and the screened hybrid HSE06 each relaxed all the atoms, at a fixed lattice. The learned potential PET-MAD proposed the forms. Each defect is in its lowest held charge, and a group such as OH is whole unless a note says otherwise. A layer's band edges are calculated apart, in the same functional on a k-mesh, and lined up by the potential at its inner atoms. They are the bulk material's, and lack a thin layer's confinement, though a monolayer's are those of the lone sheet. A crystal's have r²SCAN's shift from spin–orbit coupling, which nothing else has, and a glass's lie in the tails of its bands. Against 10 measured activation energies of H₂'s reaction with dangling bonds and of the H's loss, with zero-point terms, HSE06 was 0.35 eV off on average (16% of their size). That missed our marks, but beat predicting no change between like cases. The others' mean misses were: HISS 0.36 eV (17%), r²SCAN 0.39 eV (18%). At the Si and Ge of a channel, its barriers counted from H₂ in the gas were on average 0.33 eV too low (21%), and its energies to free an H atom 0.48 eV too high (18%). Some of the measured barriers count from H₂ dissolved in the oxide, which could move that first error by 0.1 eV (6%) either way. Those are all in Si, SiGe, SiC or SiO₂, and no other material's, passivant's or step's energy was checked. r²SCAN's anharmonic X–H stretches were on average 2.6% from 12 measured ones, some of them on free surfaces. That failed our check, as it did no better between like cases than predicting no change. Against 10 measured levels of dangling bonds at Si and SiC under SiO₂, HSE06 was 0.58 eV off on average (28% of the gap). That failed our check, as it did no better between like cases than predicting no change. On Si its +1/0 levels were on average 0.31 eV too low (28%), and its 0/−1 levels 0.13 eV too high (12%). On SiC those of a C adatom over a second-layer C, which may not be the measured centre, were 2.01 eV too high (62%). Against 46 measured levels of main-group defects in bulk crystals, placed in the middle of such stacks' channels, HSE06 gave a value for 43, and was 0.13 eV off on average (7% of the gap). That missed our marks, but beat predicting no change between like cases. Against 24 measured levels of transition metals placed likewise, HSE06 was 0.18 eV off on average (13% of the gap). That passed our check. Against 9 measured levels in insulators, which are less surely assigned, HSE06 gave a value for 7, and was 0.54 eV off on average (8% of the insulator's calculated gap), mostly too low. That missed our marks, but beat predicting no change between like cases. Against 36 measured valence offsets at insulators, HSE06 was 0.73 eV off on average (36% of their size), mostly too low. That missed our marks, but beat predicting no change between like cases. HSE06's isotropic hyperfine couplings were a median of 22% from 9 measured ones. That missed our marks, but beat predicting no change between like cases. For monoclinic HfO₂(001) on amorphous SiO₂, the HSE06 barrier for holes from monoclinic HfO₂ into amorphous SiO₂, as a mean over its interfaces, is 0.44 eV (43%) under the median of 2 laboratories' measurements."], "members": [{"member": "2 H", "note": "In HSE06 these two charges are never the lowest together. In HSE06's charge +4 the passivant has left the vacancy's neighbours, and bonds only to O133 and O145. That charge's energies and levels are those of the open vacancy with the passivant beside it. In HSE06's charge +3 the passivant has left the vacancy's neighbours, and bonds only to O133 and O145. That charge's energies and levels are those of the open vacancy with the passivant beside it. In HSE06's charge +2 the added atoms are a molecule, H₂, with no bond to the stack. So they don't passivate it, and their binding energy is that molecule's own bond, less the cost of its place there. In HSE06's charge +1 the added atoms are a molecule, H₂, with no bond to the stack. So they don't passivate it, and their binding energy is that molecule's own bond, less the cost of its place there. Bare: In charge −1 the atoms ended in different forms in HSE06 and r²SCAN, so part of their difference is one of structure.", "HSE06": 4.1, "HISS": 4.71, "TASK": 3.79, "r²SCAN": 3.33}, {"member": "N", "note": "In HSE06's charge +5 the passivant has left the vacancy's neighbours, and bonds only to O138 and O255. That charge's energies and levels are those of the open vacancy with the passivant beside it. In HSE06's charge +1 the passivated vacancy has moved or spread, by the test that the bare one has. Such a charge's energies and levels include that rearrangement. Bare: In charge −1 the atoms ended in different forms in HSE06 and r²SCAN, so part of their difference is one of structure. With the passivant: In HSE06 these atoms have left their sites in the clean stack, by up to 2.5 Å: in charge +4, +3 and +2, N268; in charge +1, N268 and O255. The energies and levels of such a charge include that rearrangement. ", "HSE06": 0.63, "HISS": 1.14, "TASK": 0.0}], "agreement": {"margin": 0.05, "HISS against HSE06": {"on_each_member's_sign": {"agree": 2, "disagree": 0}, "on_each_pair's_order": {"agree": 1, "disagree": 0}, "mean_difference": 0.56, "mean_absolute_difference_as_percent_of_the_mean_size": 23.7, "mean_absolute_difference_in_changes_between_members_as_percent_of_their_mean_size": 2.9}, "TASK against HSE06": {"on_each_member's_sign": {"agree": 1, "disagree": 0, "too_close_to_tell": 1}, "on_each_pair's_order": {"agree": 1, "disagree": 0}, "mean_difference": -0.47, "mean_absolute_difference_as_percent_of_the_mean_size": 19.9, "mean_absolute_difference_in_changes_between_members_as_percent_of_their_mean_size": 9.2}}}, {"quantity": "the level +3/+2 with the passivant, in eV over the valence edge of monoclinic HfO₂", "methods_and_checks": ["Plane-wave PAW DFT, with waves that fade out about a cutoff of 510 eV and end at 561, the one k-point (¼, ¼, ¼) and 0.01 eV of Gaussian smearing. The meta-GGA r²SCAN and the screened hybrid HSE06 each relaxed all the atoms, at a fixed lattice. The learned potential PET-MAD proposed the forms. Each defect is in its lowest held charge, and a group such as OH is whole unless a note says otherwise. A layer's band edges are calculated apart, in the same functional on a k-mesh, and lined up by the potential at its inner atoms. They are the bulk material's, and lack a thin layer's confinement, though a monolayer's are those of the lone sheet. A crystal's have r²SCAN's shift from spin–orbit coupling, which nothing else has, and a glass's lie in the tails of its bands. Against 10 measured activation energies of H₂'s reaction with dangling bonds and of the H's loss, with zero-point terms, HSE06 was 0.35 eV off on average (16% of their size). That missed our marks, but beat predicting no change between like cases. The others' mean misses were: HISS 0.36 eV (17%), r²SCAN 0.39 eV (18%). At the Si and Ge of a channel, its barriers counted from H₂ in the gas were on average 0.33 eV too low (21%), and its energies to free an H atom 0.48 eV too high (18%). Some of the measured barriers count from H₂ dissolved in the oxide, which could move that first error by 0.1 eV (6%) either way. Those are all in Si, SiGe, SiC or SiO₂, and no other material's, passivant's or step's energy was checked. r²SCAN's anharmonic X–H stretches were on average 2.6% from 12 measured ones, some of them on free surfaces. That failed our check, as it did no better between like cases than predicting no change. Against 10 measured levels of dangling bonds at Si and SiC under SiO₂, HSE06 was 0.58 eV off on average (28% of the gap). That failed our check, as it did no better between like cases than predicting no change. On Si its +1/0 levels were on average 0.31 eV too low (28%), and its 0/−1 levels 0.13 eV too high (12%). On SiC those of a C adatom over a second-layer C, which may not be the measured centre, were 2.01 eV too high (62%). Against 46 measured levels of main-group defects in bulk crystals, placed in the middle of such stacks' channels, HSE06 gave a value for 43, and was 0.13 eV off on average (7% of the gap). That missed our marks, but beat predicting no change between like cases. Against 24 measured levels of transition metals placed likewise, HSE06 was 0.18 eV off on average (13% of the gap). That passed our check. Against 9 measured levels in insulators, which are less surely assigned, HSE06 gave a value for 7, and was 0.54 eV off on average (8% of the insulator's calculated gap), mostly too low. That missed our marks, but beat predicting no change between like cases. Against 36 measured valence offsets at insulators, HSE06 was 0.73 eV off on average (36% of their size), mostly too low. That missed our marks, but beat predicting no change between like cases. HSE06's isotropic hyperfine couplings were a median of 22% from 9 measured ones. That missed our marks, but beat predicting no change between like cases. For monoclinic HfO₂(001) on amorphous SiO₂, the HSE06 barrier for holes from monoclinic HfO₂ into amorphous SiO₂, as a mean over its interfaces, is 0.44 eV (43%) under the median of 2 laboratories' measurements."], "members": [{"member": "2 H", "note": "In HSE06 these two charges are never the lowest together. In HSE06's charge +4 the passivant has left the vacancy's neighbours, and bonds only to O133 and O145. That charge's energies and levels are those of the open vacancy with the passivant beside it. In HSE06's charge +3 the passivant has left the vacancy's neighbours, and bonds only to O133 and O145. That charge's energies and levels are those of the open vacancy with the passivant beside it. In HSE06's charge +2 the added atoms are a molecule, H₂, with no bond to the stack. So they don't passivate it, and their binding energy is that molecule's own bond, less the cost of its place there. In HSE06's charge +1 the added atoms are a molecule, H₂, with no bond to the stack. So they don't passivate it, and their binding energy is that molecule's own bond, less the cost of its place there. Bare: In charge −1 the atoms ended in different forms in HSE06 and r²SCAN, so part of their difference is one of structure.", "HSE06": 0.31, "HISS": 0.71, "TASK": -0.59, "r²SCAN": -0.58}, {"member": "H", "note": "In HSE06 these two charges are never the lowest together. In HSE06's charge +3 the passivant has left the vacancy's neighbours, and bonds only to O133. That charge's energies and levels are those of the open vacancy with the passivant beside it. In HSE06's charge +2 the passivant has left the vacancy's neighbours, and bonds only to O265. That charge's energies and levels are those of the open vacancy with the passivant beside it. Bare: In charge −1 the atoms ended in different forms in HSE06 and r²SCAN, so part of their difference is one of structure. With the passivant: In r²SCAN charge +3 lies 0.21 eV lower, by its relaxation alone, once the defect has moved to a site nearby, which isn't counted here. With the passivant: In HSE06 these atoms have left their sites in the clean stack, by up to 1.7 Å: in charge +3, Si171. The energies and levels of such a charge include that rearrangement. With the passivant: In HSE06's charge +3 the stack has rebonded well beyond the defect, and an atom over 5 Å away has moved by over 1 Å. Its energy and levels include that rearrangement. With the passivant: In HSE06's charge −1 the defect's rebonding has left Si157 short of a bond, about 4 Å away and 1.5 Å into the amorphous SiO₂ from interface 1, monoclinic HfO₂(001) under amorphous SiO₂. A carrier on such an atom counts as staying at the defect, but the place given and the model of the images don't follow it there. ", "HSE06": 4.18, "HISS": 4.82, "TASK": 3.78, "r²SCAN": 3.48}, {"member": "N", "note": "In HSE06's charge +5 the passivant has left the vacancy's neighbours, and bonds only to O138 and O255. That charge's energies and levels are those of the open vacancy with the passivant beside it. In HSE06's charge +1 the passivated vacancy has moved or spread, by the test that the bare one has. Such a charge's energies and levels include that rearrangement. Bare: In charge −1 the atoms ended in different forms in HSE06 and r²SCAN, so part of their difference is one of structure. With the passivant: In HSE06 these atoms have left their sites in the clean stack, by up to 2.5 Å: in charge +4, +3 and +2, N268; in charge +1, N268 and O255. The energies and levels of such a charge include that rearrangement. ", "HSE06": 1.32, "HISS": 1.66, "TASK": 0.91, "r²SCAN": 0.57}], "agreement": {"margin": 0.05, "HISS against HSE06": {"on_each_member's_sign": {"agree": 3, "disagree": 0}, "on_each_pair's_order": {"agree": 3, "disagree": 0}, "mean_difference": 0.46, "mean_absolute_difference_as_percent_of_the_mean_size": 23.8, "mean_absolute_difference_in_changes_between_members_as_percent_of_their_mean_size": 7.8}, "TASK against HSE06": {"on_each_member's_sign": {"agree": 2, "disagree": 1}, "on_each_pair's_order": {"agree": 3, "disagree": 0}, "mean_difference": -0.57, "mean_absolute_difference_as_percent_of_the_mean_size": 29.4, "mean_absolute_difference_in_changes_between_members_as_percent_of_their_mean_size": 12.9}, "r²SCAN against HSE06": {"on_each_member's_sign": {"agree": 2, "disagree": 1}, "on_each_pair's_order": {"agree": 3, "disagree": 0}, "mean_difference": -0.78, "mean_absolute_difference_as_percent_of_the_mean_size": 40.3, "mean_absolute_difference_in_changes_between_members_as_percent_of_their_mean_size": 4.9}}}, {"quantity": "the level +1/−1 with the passivant, in eV over the valence edge of monoclinic HfO₂", "methods_and_checks": ["Plane-wave PAW DFT, with waves that fade out about a cutoff of 510 eV and end at 561, the one k-point (¼, ¼, ¼) and 0.01 eV of Gaussian smearing. The meta-GGA r²SCAN and the screened hybrid HSE06 each relaxed all the atoms, at a fixed lattice. The learned potential PET-MAD proposed the forms. Each defect is in its lowest held charge, and a group such as OH is whole unless a note says otherwise. A layer's band edges are calculated apart, in the same functional on a k-mesh, and lined up by the potential at its inner atoms. They are the bulk material's, and lack a thin layer's confinement, though a monolayer's are those of the lone sheet. A crystal's have r²SCAN's shift from spin–orbit coupling, which nothing else has, and a glass's lie in the tails of its bands. Against 10 measured activation energies of H₂'s reaction with dangling bonds and of the H's loss, with zero-point terms, HSE06 was 0.35 eV off on average (16% of their size). That missed our marks, but beat predicting no change between like cases. The others' mean misses were: HISS 0.36 eV (17%), r²SCAN 0.39 eV (18%). At the Si and Ge of a channel, its barriers counted from H₂ in the gas were on average 0.33 eV too low (21%), and its energies to free an H atom 0.48 eV too high (18%). Some of the measured barriers count from H₂ dissolved in the oxide, which could move that first error by 0.1 eV (6%) either way. Those are all in Si, SiGe, SiC or SiO₂, and no other material's, passivant's or step's energy was checked. r²SCAN's anharmonic X–H stretches were on average 2.6% from 12 measured ones, some of them on free surfaces. That failed our check, as it did no better between like cases than predicting no change. Against 10 measured levels of dangling bonds at Si and SiC under SiO₂, HSE06 was 0.58 eV off on average (28% of the gap). That failed our check, as it did no better between like cases than predicting no change. On Si its +1/0 levels were on average 0.31 eV too low (28%), and its 0/−1 levels 0.13 eV too high (12%). On SiC those of a C adatom over a second-layer C, which may not be the measured centre, were 2.01 eV too high (62%). Against 46 measured levels of main-group defects in bulk crystals, placed in the middle of such stacks' channels, HSE06 gave a value for 43, and was 0.13 eV off on average (7% of the gap). That missed our marks, but beat predicting no change between like cases. Against 24 measured levels of transition metals placed likewise, HSE06 was 0.18 eV off on average (13% of the gap). That passed our check. Against 9 measured levels in insulators, which are less surely assigned, HSE06 gave a value for 7, and was 0.54 eV off on average (8% of the insulator's calculated gap), mostly too low. That missed our marks, but beat predicting no change between like cases. Against 36 measured valence offsets at insulators, HSE06 was 0.73 eV off on average (36% of their size), mostly too low. That missed our marks, but beat predicting no change between like cases. HSE06's isotropic hyperfine couplings were a median of 22% from 9 measured ones. That missed our marks, but beat predicting no change between like cases. For monoclinic HfO₂(001) on amorphous SiO₂, the HSE06 barrier for holes from monoclinic HfO₂ into amorphous SiO₂, as a mean over its interfaces, is 0.44 eV (43%) under the median of 2 laboratories' measurements."], "members": [{"member": "F", "note": "Bare: In charge −1 the atoms ended in different forms in HSE06 and r²SCAN, so part of their difference is one of structure. With the passivant: In HSE06 these atoms have left their sites in the clean stack, by up to 2.5 Å: in charge −1, F268 and Si166. The energies and levels of such a charge include that rearrangement.", "HSE06": 5.01, "HISS": 5.74, "TASK": 4.41, "r²SCAN": 4.25}, {"member": "H", "note": "In HSE06's charge +3 the passivant has left the vacancy's neighbours, and bonds only to O133. That charge's energies and levels are those of the open vacancy with the passivant beside it. In HSE06's charge +2 the passivant has left the vacancy's neighbours, and bonds only to O265. That charge's energies and levels are those of the open vacancy with the passivant beside it. Bare: In charge −1 the atoms ended in different forms in HSE06 and r²SCAN, so part of their difference is one of structure. With the passivant: In r²SCAN charge +3 lies 0.21 eV lower, by its relaxation alone, once the defect has moved to a site nearby, which isn't counted here. With the passivant: In HSE06 these atoms have left their sites in the clean stack, by up to 1.7 Å: in charge +3, Si171. The energies and levels of such a charge include that rearrangement. With the passivant: In HSE06's charge +3 the stack has rebonded well beyond the defect, and an atom over 5 Å away has moved by over 1 Å. Its energy and levels include that rearrangement. With the passivant: In HSE06's charge −1 the defect's rebonding has left Si157 short of a bond, about 4 Å away and 1.5 Å into the amorphous SiO₂ from interface 1, monoclinic HfO₂(001) under amorphous SiO₂. A carrier on such an atom counts as staying at the defect, but the place given and the model of the images don't follow it there. ", "HSE06": 4.8, "HISS": 5.54, "TASK": 4.54, "r²SCAN": 4.02}, {"member": "N", "note": "In HSE06's charge +5 the passivant has left the vacancy's neighbours, and bonds only to O138 and O255. That charge's energies and levels are those of the open vacancy with the passivant beside it. In HSE06's charge +1 the passivated vacancy has moved or spread, by the test that the bare one has. Such a charge's energies and levels include that rearrangement. Bare: In charge −1 the atoms ended in different forms in HSE06 and r²SCAN, so part of their difference is one of structure. With the passivant: In HSE06 these atoms have left their sites in the clean stack, by up to 2.5 Å: in charge +4, +3 and +2, N268; in charge +1, N268 and O255. The energies and levels of such a charge include that rearrangement. ", "HSE06": 2.8, "HISS": 3.4, "r²SCAN": 1.93}]}]}